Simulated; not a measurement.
{"formula": "Lu2Co3Ga9", "space_group": "Cmcm", "property": "relaxed structure and formation energy", "method": {"name": "r²SCAN", "program": "dft", "known_error": "On alloys and other crystals with few anions or none in our tests, it missed measured formation enthalpies by 0.05 eV per atom and volumes by 1.5% on average. Its competing phases and elements may have used any of our builds. Put on one zero, their energies agreed within 0.13 meV per atom in nine of ten, but about one magnetic run in fifty ended in another state."}, "notes": ["A learned potential took the relaxation's first steps, and DFT finished it. No distortion of lower symmetry was looked for, except any that an order of spins or orbitals brings, so the crystal may be unstable against one.", "The hull is built from a list of measured and predicted phases of these elements, in the same method. Most of those were relaxed by a learned potential and then loosely by DFT, which in a few left the potential's cell as it was.", "In our tests the cohesive energies of 22 transition metals missed by 0.4 eV per atom on average, and a compound carries its elements' errors in proportion.", "The states at the Fermi level are averaged over about 0.1 eV.", "A label such as Co1 counts that element's sites, in the structure's order.", "The formation energy is relative to hcp Lu (ferromagnetic in r²SCAN, unlike the real metal; the moments lower that metal by about 25 meV per Lu atom), ferromagnetic fcc Co (lower in r²SCAN than its usual form) and α-Ga.", "Our list of phases has no other structure of this formula, so none was compared.", "r²SCAN puts the magnetic metals Cr, Fe and Co too low in energy beside many of their compounds, so one that has been made can seem unstable, most of all where that element is among its competing phases. In our tests, the formation energies of CoSb, Co₂P, Zr₂Co, HfCo₂, FeGe, FeSi and Cr₃Si lay about 0.1 to 0.2 eV per atom above measured ones, but those of Pt's alloys with Cr or Fe (CrPt₃, FePt, FePt₃ and Fe₃Pt) lay about as far below."], "values": {"formation_energy_eV_per_atom": -0.431, "energy_above_hull_meV_per_atom": 0, "cohesive_energy_eV_per_atom": 3.89, "band_gap_eV": 0.0, "states_at_fermi_level_per_eV_per_atom": 0.34, "unenhanced_sommerfeld_coefficient_mJ_per_K2_per_mol_of_atoms": 0.79, "density_g_per_cm3": 9.14, "volume_Å3_per_atom": 14.98, "magnetic_order": "none", "dimensions_of_bonding": 3, "is_polar": false, "nearest_neighbours_Å": {"Co–Ga": 2.45, "Lu–Ga": 2.91}, "neighbours": {"Lu": "11 Ga at 2.91 to 2.98 Å", "Co1 and Co2": "8 Ga at 2.45 to 2.52 Å", "Ga1 and Ga3": "2 Co at 2.47 to 2.48 Å, 6 Ga at 2.68 to 2.73 Å and 2 Lu at 2.91 to 2.96 Å", "Ga2": "3 Co (1 at 2.49 and 2 at 2.52 Å), 5 Ga (1 at 2.66, 2 at 2.71 and 2 at 2.73 Å) and 2 Lu at 2.96 Å", "Ga4": "3 Co (1 at 2.45 and 2 at 2.50 Å), 5 Ga at 2.68 to 2.76 Å and 3 Lu (2 at 2.93 and 1 at 2.98 Å)"}, "shortest_distances_of_other_pairs_Å": {"Lu–Co": 3.32}, "lowest_mixture_of_other_formulas": [{"formula": "Lu4Co3Ga16", "space_group": "P4/mmm", "share_of_atoms": 0.519, "formation_energy_eV_per_atom": -0.475, "structure_is_by_analogy": true}, {"formula": "LuCo6Ga6", "space_group": "Immm", "share_of_atoms": 0.244, "formation_energy_eV_per_atom": -0.302, "structure_is_by_analogy": true}, {"formula": "LuCoGa5", "space_group": "P4/mmm", "share_of_atoms": 0.237, "formation_energy_eV_per_atom": -0.431, "structure_is_from": "the Materials Project"}], "energy_above_that_mixture_meV_per_atom": -9}, "structure": {"cell": {"a": 12.512, "b": 7.242, "c": 9.26}, "sites": [["Lu", "8g", 0.1647, 0.1673, 0.25], ["Co", "4a", 0, 0, 0], ["Co", "8e", 0.3288, 0, 0], ["Ga", "4c", 0, 0.8797, 0.25], ["Ga", "8f", 0, 0.3341, 0.0614], ["Ga", "8g", 0.1076, 0.5572, 0.25], ["Ga", "16h", 0.1669, 0.167, 0.5716]], "relaxed_in": "r²SCAN", "before_relaxation": {"source": "a calculated one from the Materials Project", "space_group": "Cmcm", "cell": {"a": 12.696, "b": 7.344, "c": 9.342}, "sites": [["Lu", "8g", 0.1642, 0.1674, 0.25], ["Co", "4a", 0, 0, 0], ["Co", "8e", 0.3283, 0, 0], ["Ga", "4c", 0, 0.8805, 0.25], ["Ga", "8f", 0, 0.3334, 0.0588], ["Ga", "8g", 0.1079, 0.5563, 0.25], ["Ga", "16h", 0.1675, 0.1664, 0.573]]}}, "notes_on_the_results": {"notes": ["The relaxed crystal is itself among the listed phases, one from the Materials Project, and the Materials Project or the COD lists a sample in its space group.", "No lower state came from starting with parallel or opposed spins."]}, "run_times": {"relaxation_and_ground_state": ["The learned potential PET-OMat, first guess at the structure, which DFT may not use (28 atoms): 7 s on 4 vCPUs (Intel Xeon).", "r²SCAN single point (28 atoms, 24 k-points, spin-polarised): 30 s on 4 vCPUs (AMD EPYC).", "r²SCAN single point, 12 runs: from 12 s (28 atoms, 96 k-points, light settings) to 58 s (28 atoms, 96 k-points, spin-polarised, light settings) on 16 vCPUs, summing to 6.5 min.", "r²SCAN relaxation (28 atoms, 96 k-points, 5 steps): 26 s on 16 vCPUs (AMD EPYC).", "r²SCAN single point with band energies (28 atoms, 128 k-points, bands at 134 k-points): 44 s on 16 vCPUs (AMD EPYC).", "Together these used 2.1 vCPU-hours."]}}